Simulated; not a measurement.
{"formula": "Ti12Zn3Ga", "space_group": "P4/mmm", "property": "a calculation that gave no result", "of": {"calculation": "the spins' linear response", "settings": {"transition": "Néel", "functional": "r2SCAN"}}, "method": {"name": "the spins' linear response, for the crystal as relaxed in r²SCAN", "program": "dft"}, "notes": ["The remaining notes are on the crystal's structure and ground state.", "r²SCAN can give a metal moments that are too large, or that the real one lacks, and can choose the wrong order."], "structure": {"cell": {"a": 4.022, "c": 15.971}, "sites": [["Ti", "1a", 0, 0, 0], ["Ti", "1b", 0, 0, 0.5], ["Ti", "2g", 0, 0, 0.2497], ["Ti", "4i", 0, 0.5, 0.1251], ["Ti", "4i", 0, 0.5, 0.3754], ["Zn", "1c", 0.5, 0.5, 0], ["Zn", "2h", 0.5, 0.5, 0.2495], ["Ga", "1d", 0.5, 0.5, 0.5]], "relaxed_in": "r²SCAN", "starting_structure": "a calculated one from the Alexandria database"}, "ground_state": {"method": "r²SCAN", "program": "dft", "energy_above_hull_meV_per_atom": 16, "magnetic_order": "antiferromagnetic"}, "notes_on_the_results": {"notes": ["The calculation in r²SCAN gave no ordering temperature. The response couldn't be completed, as happens where a moment dies on the finer mesh or the state is unstable, so there are no values."]}, "run_times": {"this_calculation": ["r²SCAN single point (16 atoms, 64 k-points, spin-polarised, light settings): 23 s on 4 vCPUs (AMD EPYC).", "r²SCAN single point with exchange couplings, stopped by an error (16 atoms, 432 k-points, spin-polarised): 24 min on 16 vCPUs (AMD EPYC).", "Together these used 6.4 vCPU-hours."]}}